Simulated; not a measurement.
{"fragment": "Al(CH3)3", "formula": "AlC3H9", "covered_by": "tmm*, 2 in the cell, or 1.9 a nm²", "abbreviations": {"tmm": "trimethylenemethane, C4H6"}, "face": "RuAl(100)", "about": "Part of a network of reactions for the thermal atomic layer deposition of RuAl on itself. The slab was cut from the crystal at rev-vdW-DF2's lattice (a = 2.993 Å), and is 8.8 Å thick, with its lowest 57% of atoms held and Al outermost. In rev-vdW-DF2 it had the lowest surface energy of 8 endings of 5 low-index faces that aren't polar, each in its smallest cell, at chemical potentials midway between those of the film's equilibria with its two neighbouring solids. In rev-vdW-DF2's tests of this slab with Cl, CO and an adatom, a finer k-mesh than the energies' moved an energy of adsorption by up to 0.02 eV (0.9%), a wider cell (where the site was the same) by 0.02 eV (0.9%), and more held layers by 0.02 eV (1.2%), where the percentages are of those energies' mean size.", "method": "Plane-wave PAW DFT in our DFT code. rev-vdW-DF2 made the structures and vibrations, from starts that learned potentials proposed, and r²SCAN+rVV10, optB88-vdW and RPBE are single points on those structures. optB88-vdW is close kin to rev-vdW-DF2, so their agreement shows little. RPBE has no dispersion, so it binds large fragments too weakly, to the slab and to each other. A star marks what is adsorbed. Energies are electronic, with no zero-point energy unless they say so. PET-MAD ran with D3 dispersion. The slab is Al48Ru36, with its lowest 48 atoms held, in a cell of 1.07 nm² by 27.5 Å, with a dipole correction. Its k-mesh is 2×2 shifted for structures and 3×3 for energies, which are extrapolated from a Gaussian smearing of 0.2 eV. Each energy had a search for lower electronic states. rev-vdW-DF2's also tested for a magnet, and the other methods have spin only where it found one. In a bond or a structure the slab's atoms are marked (s) and the layer's (l), and z is from the slab's highest atom under the layer alone. Atoms count as bonded within 1.22 times the sum of their covalent radii plus 0.1 Å, and hollows of different stacking aren't told apart. Wavenumbers are with the slab held still, so by the reduced mass the stretch of a bond to one of its atoms is too low, by up to about half where that atom is much the lighter. The layer is held still too, so the stretch of a heavy atom's bond to one of its light atoms can be several times too low. The layer's copies are spectators, and whatever the equation names is added to them. Every structure has that same count, which stay whole on the slab but are arranged anew, and its energy is taken against the layer alone, as its own search arranged it, which needn't be the lowest way. What is added can squeeze the spectators into the rest of a small cell, which can cost more than on a wide face at this coverage. Only a metal atom that is added, bare or in a complex, may bond to spectators, and not if one of its ligands is their like. Any other bond to one counts as another species, and so as another step. Whether such a layer would form, or last at a process's temperature, isn't tested here.", "the_layer_alone_in_rev-vdW-DF2": {"copies_by_their_bonds": {"C to 1 Al (×3)": 2}}, "known_errors": ["Against 9 binding energies of H, O and small molecules on Ru, Rh and Ir, derived from measurements, the mean absolute error was 0.33 eV (29% of the mean size) in rev-vdW-DF2, 0.49 (43%) in r²SCAN+rVV10, 0.33 (29%) in optB88-vdW and 0.29 (25%) in RPBE. In rev-vdW-DF2, all of them were too strong. RPBE's error is mostly that of NH₃ and two alkanes, which it binds too weakly or not at all. In rev-vdW-DF2, 7 differences between them of over 0.2 eV (0.61 on average) were 25% off, and 100% had the right sign. So rev-vdW-DF2 missed our pass mark (0.2 eV and 25%, with differences under 50% off and 85% right in sign). Trends between faces are barely tested. No measured case had a halogen, a precursor or a large ligand, or was on Mo or a compound.", "In all 26 whole reactions that were checked against tabulated enthalpies (of metal halides, carbonyls and RuO₄), all four methods put the way from the gaseous precursor to the film too far uphill, by a mean 1.6 to 1.9 eV a molecule (47% to 57% of the mean size). Their spread doesn't show this error, and how it's shared among the steps is unknown.", "That check is of clean faces. Among spectators only two values were checked, water's binding among O on Ru and CO's barrier to burning among O on Rh (with 0.44 of a layer, against the measured 0.5), and the mean absolute error was 0.18 eV (20% of the mean size) in rev-vdW-DF2, 0.33 (37%) in r²SCAN+rVV10, 0.18 (21%) in optB88-vdW and 0.27 (30%) in RPBE. These are too few for a pass.", "A lower arrangement may exist. A fragment that is no step's reactant has seldom had such a start.", "Of 161 random states and tops on covered faces, a search twice as long from another seed found one lower by over 0.1 eV for 29 (18%), by 1.12 eV at most, and only a higher one for 25. It found one for 1 of the 2 that had none.", "In 14 random cases with no spin in the narrower cells, VASP's r²SCAN+rVV10 gave the saddles' heights over their two ends within 0.008 eV of this program's on average (1.0% of their mean size), and 0.04 eV at worst."], "search": "The learned potential PET-MAD relaxed 56 starts, and then 32 changes to the lowest. The starts brought the free molecule down onto the layer or into a hole in it, or took its poses from the clean face, so a lower form may lie behind a barrier. Another learned potential relaxed the lowest again. DFT relaxed 5 of the proposed structures.", "reaction": "Al(CH3)3(g) → Al(CH3)3*", "its_energy_eV": {"covered": {"rev-vdW-DF2": -1.5, "r²SCAN+rVV10": -1.76, "optB88-vdW": -1.53, "RPBE": -0.18, "range": "1.58 eV, 127% of their mean size (0.26 eV without RPBE)", "signs": "agree"}, "clean": {"rev-vdW-DF2": -1.49, "r²SCAN+rVV10": -1.71, "optB88-vdW": -1.47, "RPBE": -0.55}}, "rise_from_the_clean_face_eV": {"rev-vdW-DF2": -0.01, "r²SCAN+rVV10": -0.05, "optB88-vdW": -0.06, "RPBE": 0.37, "range": "0.43 eV, 351% of their mean size (0.05 eV without RPBE)", "signs": "differ, but only by RPBE's"}, "entrance": "PET-MAD pressed the molecule through the layer onto the slab and lifted it off in several ways, and DFT relaxed only the highest point of the lowest one or two, with the height of its centre held and springs that keep its bonds from stretching far, which can raise it. A point whose layer then moved by over 0.8 Å is passed over, so the easiest way in may be lower. It lay 3.5 Å from the slab, and at -0.21 eV against the free molecule in rev-vdW-DF2. So no clear barrier over the gas was seen, but the potential may hide one further in.", "in_rev-vdW-DF2": {"bonded": "Al to 4 Al and 1 Ru; C to 1 Al (×2)", "bonded_on_the_clean_face": "Al to 4 Al and 1 Ru; C to 1 Al (×2)", "bonds_to_the_slab_Å": {"Al1–Al(s)": [2.6, 2.61, 3.0, 3.0], "Al1–Ru(s)": [2.68], "C2–Al(s)": [2.25], "C10–Al(s)": [2.26]}, "own_bonds_Å": {"Al1–C2": 2.13, "Al1–C6": 1.99, "Al1–C10": 2.14}, "bader_charge_e": -0.33, "bader_charges_e": {"Al1": 2.09, "C2": -0.86, "C6": -0.68, "C10": -0.86}, "work_function_eV": {"the_layer_alone": 3.76, "with_it": 3.72}, "wavenumbers_cm-1": "76 116 118 152 165 181 190 194 224 247 263 320 429 446 526 564 601 612 660 663 670 1173 1193 1216 1380 1381 1387 1394 1399 1404 2908 2909 2911 2954 2961 2979 2988 2997 3001", "to_the_nearest_spectators_Å": ["H9–H(l) 2.05", "H11–H(l) 2.61"], "structure_Å": "Al1 0.00 0.00 1.47; C2 -0.13 2.01 2.15; H3 -0.46 3.02 1.85; H4 -0.84 1.75 2.95; H5 0.87 2.15 2.60; C6 1.20 -0.74 2.87; H7 0.90 -0.33 3.85; H8 2.26 -0.50 2.73; H9 1.12 -1.84 2.95; C10 -1.86 -0.79 2.15; H11 -2.94 -0.77 1.92; H12 -1.63 -1.83 2.45; H13 -1.80 -0.16 3.05; Ru(s) 0.23 -0.15 -1.20; Al(s) -0.20 2.07 -0.11; Al(s) -1.96 -0.65 -0.10; Al(s) 0.72 -2.34 -0.27; Al(s) 2.44 0.26 -0.27; H(l) 2.55 -3.18 2.36; H(l) -4.70 1.04 2.57"}, "run_times": ["a search for a fragment's layers with the learned potential PET-MAD (144 atoms): 2,945 s on 16 vCPUs (AMD EPYC).", "anneals by molecular dynamics, and relaxations with a learned potential, and not DFT (104 atoms): 141 s on one shared H100.", "relaxations with a learned potential, and not DFT, 2 runs (104 to 117 atoms): 1 to 2 s each on one shared H100.", "rev-vdW-DF2 relaxation of a slab in our DFT code, 10 runs (104 to 117 atoms): 65 to 676 s each on 16 vCPUs (AMD EPYC, Intel Xeon).", "rev-vdW-DF2 single point on a slab in our DFT code, with a search for lower electronic states, 6 runs (104 to 117 atoms): 28 to 391 s each on 16 vCPUs (AMD EPYC, Intel Xeon).", "a search for a fragment's poses with the learned potential PET-MAD (97 atoms): 335 s on 16 vCPUs (AMD EPYC).", "a search for a fragment's poses among spectators with the learned potential PET-MAD (117 atoms): 933 s on 16 vCPUs (AMD EPYC).", "r²SCAN+rVV10 single point on a slab in our DFT code, with a search for lower electronic states, 4 runs (104 to 117 atoms): 132 to 261 s each on 16 vCPUs (AMD EPYC, Intel Xeon).", "optB88-vdW single point on a slab in our DFT code, with a search for lower electronic states, 4 runs (104 to 117 atoms): 57 to 204 s each on 16 vCPUs (AMD EPYC).", "RPBE single point on a slab in our DFT code, with a search for lower electronic states, 4 runs (104 to 117 atoms): 49 to 100 s each on 16 vCPUs (AMD EPYC, Intel Xeon).", "rev-vdW-DF2 force constants of an adsorbate by finite differences in our DFT code, 3 runs (117 atoms): 499 to 973 s each on 16 vCPUs (AMD EPYC, Intel Xeon).", "rev-vdW-DF2 relaxation with a molecule's height held in our DFT code, with the learned potential PET-MAD choosing the steps, 2 runs (117 atoms): 111 to 236 s each on 16 vCPUs (AMD EPYC, Intel Xeon)."]}